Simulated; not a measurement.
{"formula": "Tl3PaPu3Se8", "space_group": "R-3m", "property": "band gap", "method": {"name": "HSE06, without phonons or spin–orbit coupling", "program": "dft", "known_error": "We have no test on such magnets, and in our tests on four magnetic dioxides of actinides HSE06 missed the measured gap by 0.3 eV on average."}, "notes": ["Whether the gap is direct is judged in the zone of the magnetic cell, which is twice as large as the crystal's primitive cell and folds its bands.", "Spin–orbit coupling, which is left out, splits a partly filled f shell, and may change this gap markedly.", "The remaining notes are on the crystal's structure and ground state.", "Few compounds of Pa have been made, so a missing competing phase is likelier than usual.", "A partly filled 5f shell has several states in r²SCAN, and a calculation can end in one that is up to 0.1 eV per atom above the lowest, with another gap and another ranking of the magnetic orders.", "The ground state's moments on protactinium and plutonium are the spins alone, without the orbital moments that spin–orbit coupling brings. The real moments on protactinium and plutonium, and their order, may be quite different, or they may vanish.", "r²SCAN puts the filled 5f levels of protactinium and plutonium too high and the empty ones too low, so the real gap may be much wider than r²SCAN's.", "r²SCAN+rVV10 can choose the wrong magnetic order, or give one to a crystal that really has none."], "caution": "Some of these results are doubtful; see the notes after them.", "values": {"band_gap_eV": 2.01, "gap_type": "direct", "least_direct_gap_eV": 2.01, "band_gap_with_spin_orbit_eV": null}, "structure": {"cell": {"a": 8.479, "c": 22.878}, "sites": [["Tl", "9d", 0.5, 0, 0.5], ["Pa", "3a", 0, 0, 0], ["Pu", "9e", 0.5, 0, 0], ["Se", "6c", 0, 0, 0.2643], ["Se", "18h", 0.1626, 0.8374, 0.0687]], "relaxed_in": "r²SCAN+rVV10", "starting_structure": "a calculated one from the Alexandria database"}, "ground_state": {"method": "r²SCAN+rVV10", "program": "dft", "energy_above_hull_meV_per_atom": 20, "band_gap_eV": 0.24, "band_gap_with_spin_orbit_eV": 0.2, "magnetic_order": "antiferromagnetic"}, "notes_on_the_results": {"notes": ["HSE06's state is the lower of two that were found with the d or f orbitals filled differently, by 41 meV per atom.", "HSE06 with spin–orbit coupling isn't set up here for magnets. The change that the coupling makes in r²SCAN+rVV10 would leave a gap of 1.97 eV, but what it does to this partly filled shell there needn't hold in HSE06.", "The remaining notes are on the crystal's structure and ground state.", "The ground state's band edges weren't searched for again with spin–orbit coupling, so its gap with that may be too wide."]}, "run_times": {"this_property": ["HSE06 single point with band energies, 2 runs (30 atoms, 4 k-points, bands at 2 k-points, spin-polarised): 17 to 35 min each on 32 vCPUs (Intel Xeon).", "PBEsol+U single point, 2 runs (30 atoms, 4 k-points, spin-polarised): 58 s to 2.2 min each on 4 vCPUs (Intel Xeon).", "PBEsol+U single point, 4 runs (30 atoms, 4 k-points, spin-polarised): 7.5 to 10 min each on 16 vCPUs (Intel Xeon), summing to 37 min.", "PBEsol+U search for the lowest filling of the orbitals (30 atoms, 4 k-points, spin-polarised, light settings): 5.5 min on 16 vCPUs (Intel Xeon).", "Together these used 39 vCPU-hours."]}}